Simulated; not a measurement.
{"formula": "AgCoCl3", "space_group": "C2/c", "property": "band gap", "method": {"name": "HSE06, without phonons or spin–orbit coupling", "program": "dft", "known_error": "In our tests on 44 magnetic insulators of 3d metals, HSE06 missed the measured gap, mostly an edge of absorption, by 0.7 eV on average, and was usually too wide."}, "notes": ["Excitations within a partly filled d shell can absorb light far below this gap.", "Coordinates of k are in the reciprocal axes of the conventional cell.", "The remaining notes are on the crystal's structure and ground state.", "r²SCAN+U+rVV10 can choose the wrong magnetic order, or give one to a crystal that really has none."], "structure": {"cell": {"a": 12.585, "b": 11.518, "c": 6.607, "beta": 102.41}, "sites": [["Ag", "4e", 0, 0.0989, 0.25], ["Ag", "4e", 0, 0.7313, 0.25], ["Co", "8f", 0.1957, 0.4148, 0.2847], ["Cl", "8f", 0.1209, 0.0833, 0.6384], ["Cl", "8f", 0.1305, 0.2519, 0.1153], ["Cl", "8f", 0.131, 0.4249, 0.5875]], "relaxed_in": "r²SCAN+U+rVV10 (U = 2.3 eV on Co)", "starting_structure": "a calculated one from the Alexandria database"}, "values": {"band_gap_eV": 3.58, "gap_type": "indirect", "least_direct_gap_eV": 3.63, "least_direct_gap_at": "zone-boundary point k = (0.5, 0.5, 0)", "sizes_of_the_largest_moments_within_atomic_spheres_μB": {"Co": 2.58}}, "ground_state": {"method": "r²SCAN+U+rVV10", "program": "dft", "energy_above_hull_meV_per_atom": 54, "band_gap_eV": 2.35, "magnetic_order": "antiferromagnetic"}, "run_times": {"this_property": ["HSE06 single point with band energies (20 atoms, 18 k-points, bands at 5 k-points, spin-polarised): 62 s on 16 vCPUs (AMD EPYC)."]}}